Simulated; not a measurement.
{"what": "the S 2p XPS line, atom by atom", "series": ["the S 2p line in this stack, by the atom's bonds and depth, with typical atoms of the commonest and the most unlike bondings"], "stack": "amorphous Al₂O₃ on monolayer MoS₂", "model": "The clean cell has 210 atoms and is 12.7 × 11.0 Å in the plane. It repeats 6 Å of monolayer MoS₂ and 13 Å of amorphous Al₂O₃, with no vacuum. The periodic stack alternates unstrained monolayer MoS₂ with amorphous Al₂O₃, whose outermost O atoms are 11 Å apart, across van der Waals gaps. The oxide's faces have 2.9 hydroxyl groups per nm². The oxide was melted and quenched alone, between flat walls, on the learned potential NEP89, and then annealed on the learned potential PET-MAD, while a restraint kept the film from polarising along the normal. This one was chosen from 8 that r²SCAN+rVV10 relaxed, by their energies, gaps, built-in fields and odd coordinations. r²SCAN+rVV10 aged it by keeping whichever of 168 local disturbances lowered it, and relaxed its atoms and its period. It is one model of many possible local structures. The disorder of so small a cell leaves a built-in field of about 0.4 V/nm in the film, in HSE06, which shifts its levels with depth.", "method": "XPS binding energies by ΔSCF in VASP 6.6.1, with plane waves to 420 eV and PAW potentials, in the screened hybrid HSE06, the meta-GGA r²SCAN and the GGA PBEsol, each self-consistent. A binding energy is the total energy with one core electron taken from one atom, less the ground state's, with the atoms held. The valence electrons relax about the hole. The hole is spherical and has no spin, and the other core electrons are frozen, so there are no multiplets, spin–orbit splittings, satellites or widths. The structures were relaxed beforehand in our DFT code's HSE06 with D3(BJ). The runs have the one k-point (¼, ¼, ¼). The electron leaves the cell, and the hole's periodic images are removed by this study's own solution of Komsa and Pasquarello's model, with the layers' calculated optical permittivities. That leaves a lone hole at its nearest interface, with the thick layer on each side going on for ever, and with any layer of under 8.5 Å between them as it is. No layer has free carriers. That model has 0.9 Å of vacuum on each side of the monolayer, which best fitted the calculated potential about holes in such stacks. The PAW files are Al_GW, H, Mo_sv, O and S_GW. VASP's warning from BRMIX comes once, as a charged cell's run starts from neutral atoms' densities, and is harmless there. Where mixing didn't settle, a run went on by direct minimisation, and any error from FEXCP is that first try's.", "known_errors": "Against measurements, this study's HSE06 values (r²SCAN's at metals) were off on average by 0.32 eV (28.4%) in 55 shifts of atoms at interfaces or defects (with the right sign in 50 of the 51 of 0.3 eV or more), 0.33 eV (12.1%) in 16 shifts between layers (with the right sign in 16 of the 16 of 0.3 eV or more) and 0.42 eV (42% of a typical shift of 1 eV) in 38 lines counted from another element's or from a metal's Fermi level. Our marks are 25% with nine right signs in ten for each of the first two groups, and 0.5 eV for the third. By those, the first misses. Without GeO₂'s values, whose miss led us to change Ge's PAW file, the first group was 0.29 eV (26.6%) off, and the first misses. 49 more measured values have no calculated one. A measured peak's assignment to a bonding is itself often inferred, and some were measured on another shell, as Ga's and Ge's 3d. As a test of the frozen core, HSE06's shifts between gas molecules were set against all-electron ΔSCF in PySCF: S 2p was, on average over 2 shifts, 0.52 eV (7%) too large. In r²SCAN, a cell of twice the area moved six shifts in three clean stacks by up to 0.04 eV (4% of a shift of 1 eV), and a 4 × 4 mesh of k-points by up to 0.01. A shift between two layers includes this model's interface dipole. Its error can only be judged from the band offsets, which have the functional's own error too. In our DFT code's HSE06 its barrier for holes from MoS₂ into amorphous Al₂O₃, as a mean over its interfaces, is 2.48 eV (75%) under one laboratory's measurement, which was probably on sapphire.", "conventions": "A shift is positive where the binding energy is higher, and counts from a layer's mean line in the clean stack: S 2p from that of the monolayer MoS₂. A mean line is that of the layer's regular inner atoms, with their mean initial state and the mean screening of up to three of them. A shift's initial-state part is that of the core's Kohn–Sham level in the ground state, and its final-state part is the rest, which comes from how the hole is screened. Each binding energy is calculated as a difference from the same line in a gas, and put on an absolute scale by the measured S 2p₃/₂ at 170.2 eV in H₂S (as given in Jolly, Lawrence Berkeley Laboratory report LBL-2565, 1974). A shift uses no measured value. The valence edge of monolayer MoS₂ is the lone sheet's, at the layer's middle in the clean stack, in each functional's own bands, and a crystal's includes spin–orbit coupling. Its distance from this cell's last filled level is our DFT code's, with r²SCAN's for PBEsol. A measurement from the Fermi level is higher by that level's height over the edge. An IAO charge is an atom's charge in our DFT code's intrinsic atomic orbitals, in HSE06, without the hole. Atoms keep their numbers in the clean stack. A depth counts from the plane that divides two layers, which an interface's own atoms can lie on either side of. Interface 1 is monolayer MoS₂ under amorphous Al₂O₃. Interface 2 is monolayer MoS₂ over amorphous Al₂O₃.", "mean_lines": [{"line": "S 2p", "layer": "monolayer MoS₂", "inner_atoms": 32, "of_which_a_hole_counts_in_the_mean": 1, "shift_eV": "the zero", "S 2p₃/₂ binding energy from the valence edge of monolayer MoS₂, eV": {"HSE06": 160.82, "r²SCAN": 161.0, "PBEsol": 161.31}, "standard_deviation_of_their_initial_state_shifts_in_PBEsol_eV": 0.05, "slope_of_the_layer's_initial_state_shifts_along_z_in_PBEsol_eV_per_nm": -0.02, "part of the line that is screening by the other layers, in the continuum model, eV": 0.18}], "atoms_with_a_hole": [{"atom": "S25", "place": "1.6 Å into the monolayer MoS₂ from interface 2", "bonds_angstrom": {"Mo38": 2.39, "Mo35": 2.39, "Mo23": 2.391}, "bond_angles_degrees": [83, 83, 83], "iao_charge": -0.18, "S 2p shift, eV": {"HSE06": 0.01, "r²SCAN": 0.0, "PBEsol": 0.0}, "parts_of_PBEsol's_shift_eV": {"initial_state": 0.0, "final_state": 0.0}}], "PBEsol's initial-state shifts of all the S atoms, with no hole": [{"layer": "monolayer MoS₂", "bonded_to": "three Mo", "atoms": 32, "mean_eV": 0.0, "range_eV": [-0.08, 0.13]}], "median minutes for one hole on 32 CPUs, with each functional starting from the last one's orbitals": {"PBEsol": 2.3, "r²SCAN": 4.1, "HSE06": 15.7}, "run_times": ["single points of the ground state in VASP, in PBEsol, then r²SCAN, then HSE06 (210 atoms): 1,316 s on 32 vCPUs (AMD EPYC).", "single points with a core hole in VASP, in PBEsol, then r²SCAN, then HSE06 (210 atoms): 1,328 s on 32 vCPUs (Intel Xeon)."]}